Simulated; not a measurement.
{"formula": "Ta2VB6", "space_group": "P6/mmm", "property": "Bader charges", "method": {"name": "r²SCAN, with Bader's analysis of the density", "program": "our DFT code", "known_error": "In our tests on over 100 crystals, our DFT code's and VASP's mean charges of an element differed by 0.01 e in the median, and by about 0.3 e at most, in perchlorates, where our DFT code's match a calculation with all the electrons."}, "notes": ["A Bader charge is not an oxidation state: in a salt it's usually smaller, and in an alloy it also counts how the atoms share the space.", "Our own script averages the atoms' charges, and gives any maximum of the density on a bond between two like atoms of a non-metal or metalloid to those atoms.", "Electrons between the atoms, as in an electride, count as an atom's unless the density has a maximum there.", "The values leave out spin–orbit coupling.", "The remaining notes are on the crystal's structure and ground state.", "r²SCAN can give a metal moments that are too large, or that the real one lacks, and can choose the wrong order."], "caution": "The crystal's structure or ground state is in some doubt; see the notes after the results.", "structure": {"cell": {"a": 5.281, "c": 3.276}, "sites": [["Ta", "2c", "1/3", "2/3", 0], ["V", "1a", 0, 0, 0], ["B", "6k", 0.3292, 0, 0.5]], "relaxed_in": "r²SCAN", "starting_structure": "a calculated one from the Alexandria database"}, "values": {"mean_charges_e": {"Ta": 1.56, "V": 1.26, "B": -0.73}, "mean_basin_volumes_Å3": {"Ta": 11.2, "V": 8.6, "B": 8.0}}, "ground_state": {"method": "r²SCAN", "program": "our DFT code", "energy_above_hull_meV_per_atom": 43, "magnetic_order": "ferromagnetic", "kind_of_order_is_decided_in_this_method": false}, "notes_on_the_results": {"notes": ["The remaining notes are on the crystal's structure and ground state.", "The magnetic order is undecided, since the lowest states are too close to rank with confidence."]}, "run_times": {"this_property": ["Our DFT code, r²SCAN single point with Bader charges (9 atoms, 1,500 k-points, spin-polarised): 62 s on 4 vCPUs (Intel Xeon)."]}}